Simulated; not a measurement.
{"formula": "RbCu2VS4", "space_group": "Ama2", "property": "point defect", "of": {"defect": "F on S's site", "site": ["S", "4b", 0.25, 0.2991, 0.5096]}, "method": {"name": "HSE06 supercell at one k-point, with the atoms held where r²SCAN left them after a search in PBEsol, and corrected for its size", "program": "VASP 6.6.1, with our DFT code for the band gap and the permittivities, and pydefect 0.10.1 for the correction"}, "notes": ["Only the nearest neighbours are listed, so longer bonds may be left out.", "The remaining notes are on the crystal's structure and ground state.", "r²SCAN puts Cu's and Ag's filled d levels too high, so such a compound's gap is typically 0.6 to 1.1 eV too narrow, and can close."], "caution": "Some of these results are doubtful; see the notes after them.", "structure": {"cell": {"a": 7.404, "b": 18.397, "c": 5.391}, "sites": [["Rb", "4b", 0.25, 0.1826, 0], ["Cu", "4a", 0, 0, 0.2629], ["Cu", "4b", 0.25, 0.396, 0.2464], ["V", "4b", 0.25, 0.3934, 0.7468], ["S", "4b", 0.25, 0.2991, 0.5096], ["S", "4b", 0.25, 0.4927, 0.5137], ["S", "8c", 0.0095, 0.3942, 0.9814]], "relaxed_in": "r²SCAN", "starting_structure": "a measured one from the Crystallography Open Database"}, "values": {"host_band_gap_eV": 2.15, "stable_charges": [1, 0], "further_charges_may_be_stable": true, "transition_levels": [{"charges": "+1/0", "above_valence_band_eV": 0.51, "below_conduction_band_eV": 1.64}]}, "ground_state": {"method": "r²SCAN", "program": "our DFT code", "energy_above_hull_meV_per_atom": 0, "magnetic_order": "none"}, "notes_on_the_results": {"notes": ["Charges from +1 to −1 were calculated, in a supercell of 64 atoms whose images lie 12.1 Å apart. There, at one mean-value k-point, away from Γ, VASP relaxed 13 defect structures with PBEsol, and then, with r²SCAN, the best at each charge that the defect held. A relaxation stops, often at its first step in the second functional, once it is predicted to gain under 4 meV more in the first or 8 meV in the second, and that gain is counted. One that runs out of steps may have up to 50 meV left. The size correction (after Kumagai and Oba) uses a static permittivity of 7.5 to 8.7 by axis. Of three sites it is on the one that is lowest at a charge of +1, by 0.58 and 1.03 eV in PBEsol. Its other charges were started only there, and on another site its levels may differ.", "VASP then ran HSE06 on two of the defect's structures and on the perfect cell, with the atoms held. Those are the states that were stable in r²SCAN or might become so, and the hybrid hasn't tested any other charge. The valence-band top is the perfect cell's highest level, moved by r²SCAN's step from its k-point to the true top, and the gap of 2.1 eV is HSE06's by our DFT code.", "As the Fermi level rises through the gap, the defect's charge goes from +1 to 0. (+1/0) lies 0.51 eV above the valence-band top and 1.64 eV below the conduction-band bottom. No negative state was found to be stable in the gap.", "Counting from the valence-band top, the study from r²SCAN's energies, in the same gap, has (+1/0) at 0.97 eV.", "At a charge of +1, it has 1 V at 1.80 Å, where S had 1 V at 2.15 Å and 1 Cu at 2.28 Å (of which 1 Cu is now 2.95 Å away), and lies 0.5 Å off the site. At a charge of 0, with one unpaired electron and 87% of the atoms' spin on one V, it has 1 V at 1.84 Å, where S had 1 V at 2.15 Å and 1 Cu at 2.28 Å (of which 1 Cu is now 3.12 Å away), and lies 0.4 Å off the site.", "At a charge of −1 the extra electrons spread widely from each of the search's usual starting structures that settled in PBEsol, whose conduction band lies too low. So four distorted starting structures were relaxed again at a k-point where that band lies 0.07 eV higher. None gave a settled structure with those electrons localised in the gap. A DX centre isn't ruled out."], "on_the_method": {"known_error": "Twenty donors' levels were 0.13 eV from measured ones on average, but the eight deeper than 0.1 eV were 0.3 off and the worst 1.2."}}, "run_times": {"this_property": ["Our DFT code, r²SCAN single point (16 atoms, 36 k-points): 36 s on 4 vCPUs (Intel Xeon Platinum 8259CL).", "Our DFT code, HSE06 single point with band energies (16 atoms, 48 k-points, bands at 1 k-point): 4.1 min on 16 vCPUs (AMD EPYC).", "Our DFT code, r²SCAN single point with band energies (16 atoms, 48 k-points, bands at 4 k-points): 18 s on 4 vCPUs (AMD EPYC).", "Our DFT code, r²SCAN DFPT Γ-point phonons, permittivity and Born charges with their ground state (16 atoms, 72 k-points, further k-points of its own for the field's response): 4.0 min on 4 vCPUs (AMD EPYC 9R45).", "pydefect, finite-size charge corrections, 14 runs: 2 to 3 s each on 4 vCPUs, summing to 33 s.", "Its runs, timed or not, include those on the perfect crystal, and the semilocal search for the defect's structures."]}}